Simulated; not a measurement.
{"formula": "Y3Ag4Ge4", "space_group": "Immm", "property": "optical response and colour of a metal", "method": {"name": "r²SCAN", "program": "dft", "known_error": "In our tests on 21 metals, its reflectance near 633 nm missed the measured one by 4 percentage points in the median, but by 19 to 28 in copper, TiN and AuAl₂, and in an earlier test by 38 in VN."}, "notes": ["The spectrum is that of independent particles, without local fields or spin–orbit coupling. The free electrons' damping isn't calculated, but taken as 0.1 eV. The transitions between bands are smeared by 0.1 eV, and their lifetimes, which would smooth peaks and dips, are left out.", "A reflectance is a flat surface's at normal incidence, and the colour is that of its mirror reflection in daylight. They and ε are means over polarisations. The film is free-standing and has that mean ε, and the sunlight is AM1.5G. The sphere is far smaller than the wavelength, and a value for a range is a mean over photon energy.", "r²SCAN puts the filled d bands of Ag too high, so any transitions from them begin too low, in a true metal by some tenths of an eV.", "The lowest plasmon is taken as the first energy at which ε₁ rises through zero with an ε₂ under 2, or under 5 if that zero is sharp. The strongest peak of energy loss can lie far higher. Over 8 eV ε₁ often grazes zero, so the plasmon can be many eV wide, and another zero could have counted. Its energy hasn't been tested against measurement."], "values": {"unscreened_plasma_energy_of_free_electrons_eV": 2.98, "least_unscreened_plasma_energy_over_polarisations_eV": 2.18, "polarisation_of_plasmon_and_onset": "along a", "lowest_plasmon_eV": 14.34, "interband_onset_eV": null, "reflectance_percent": {"450 nm": 49, "550 nm": 47, "633 nm": 47, "650 nm": 48}, "permittivity_at_633_nm": {"ε1": 8.3, "ε2": 18}, "interband_ε2": {"0.5 eV": 36, "0.75 eV": 20, "1 eV": 14, "1.25 eV": 15, "1.5 eV": 16, "2 eV": 18, "3 eV": 18, "5 eV": 7.2}, "colour_CIELAB": {"L*": 74, "a*": 1, "b*": -1, "C*": 2}, "sunlight_absorbed_by_an_opaque_piece_percent": 51, "daylight_through_a_10_nm_film_percent": 24, "width_of_hyperbolic_range_eV": 0.0, "absorption_of_a_small_sphere_in_water_um2_per_um3": {"400 to 700 nm": 11, "700 to 1350 nm": 5.6}, "mean_interband_ε2_from_800_to_2500_nm": 18}, "structure": {"cell": {"a": 4.318, "b": 7.103, "c": 14.427}, "sites": [["Y", "2a", 0, 0, 0], ["Y", "4j", 0.5, 0, 0.3735], ["Ag", "8l", 0, 0.3031, 0.3304], ["Ge", "4h", 0, 0.1827, 0.5], ["Ge", "4i", 0, 0, 0.2167]], "relaxed_in": "r²SCAN", "starting_structure": "a calculated one from the Materials Cloud three-dimensional crystals database, as copied in the data set Massive Atomic Diversity"}, "ground_state": {"method": "r²SCAN", "program": "dft", "energy_above_hull_meV_per_atom": 14, "magnetic_order": "none"}, "notes_on_the_results": {"notes": ["The free electrons' plasma energy is 2.98 eV (3.8 along a, 2.8 along b and 2.2 along c). The plasmon is given for light polarised along a, where the crystal conducts best. That polarisation's ε₁ first rises through zero at 1.10 eV, but with an ε₂ of 11 that is too damped to count as a plasmon. The lowest zero that is sharp, or has little loss, is the plasmon at 14.34 eV.", "Up to 8 eV, the mean ε₂ of the transitions between bands has a local peak of 19 at 1.9 eV. For light polarised along a, the ε₂ of the transitions between bands is already over 1 at 0.3 eV, the lowest energy that is looked at, so no onset is given. A clear window, in which it stays under 1 just above the plasmon, is looked for only where the plasmon lies under 5 eV.", "At 633 nm, depending on the polarisation, it reflects 46% along a, 48% along b and 48% along c, a contrast of 2 points.", "The absorption of a small sphere of it in water has no strong, clear peak between 0.5 and 5 eV, but rises to 73 μm² per μm³ by 5 eV. The sphere's plasmon needs ε₁ near −3.5 and a small ε₂.", "From 0.35 eV to 1.09 eV, ε₁ is negative for one polarisation and positive for another, and that is the widest of several such stretches. But to count as hyperbolic it has to be larger in size than ε₂ in both, and no such range is 0.05 eV wide. Within that stretch it comes nearest at 0.91 eV, where ε is −7.7 + 14i along a, 1.9 + 17i along b and 9.3 + 16i along c."]}, "run_times": {"this_property": ["r²SCAN single point with independent-particle optics (11 atoms, 288 k-points, 79 empty bands): 22 min on 4 vCPUs (AMD EPYC)."]}}